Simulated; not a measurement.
{"formula": "Mg4AuSn", "space_group": "R-3m", "property": "orbital make-up of the electronic states", "method": {"name": "r²SCAN, with Löwdin's projections of the states", "program": "our DFT code", "known_error": "In our tests on 61 crystals, our DFT code and VASP agreed within 0.05 eV on a centre and 1 point on a share nine times in ten, but another choice of orbitals often changes a share by 10 to 60% of itself, and typically moves a centre by 0.1 eV, or by 0.3 for an early metal's d and 0.7 for a metal's p."}, "notes": ["Our DFT code projects the states on free atoms' orbitals, made orthogonal by Löwdin's method, and our own script averages over energy, so counts and shares are approximate.", "A shell's centre is the mean energy of the middle 80% of its filled states, over all its element's atoms, and its marks are the means around their 10% and 90% points. Its count includes its share of the bonds, so a formally empty shell has one too.", "Energies are from the Fermi level, and states are counted down to −12 eV, or −17 for Sn 5s and Sn 5p. A shell may have gaps between its marks, so its centre is a mean and needn't be a level. Weight in a distant band can pull a mark far out, and the centre too.", "Densities of states are of both spins, and are converged to about 5%, except beside narrow peaks and in dips. Those at the Fermi level are averaged over about 0.1 eV, so beside a steep edge they take in its tail.", "These states are calculated without spin–orbit coupling, which would split Au 5d and Sn 5p."], "caution": "Some of these results are doubtful; see the notes after them.", "structure": {"cell": {"a": 4.648, "c": 22.868}, "sites": [["Mg", "6c", 0, 0, 0.1196], ["Mg", "6c", 0, 0, 0.3697], ["Au", "3a", 0, 0, 0], ["Sn", "3b", 0, 0, 0.5]], "relaxed_in": "r²SCAN", "starting_structure": "a calculated one from the Alexandria database"}, "values": {"filled_shells": {"Au 5d": {"electrons_per_atom": 9.8, "centre_eV": -5.08, "lower_mark_eV": -5.4, "upper_mark_eV": -4.8}, "Sn 5s": {"electrons_per_atom": 1.7, "centre_eV": -7.48, "lower_mark_eV": -8.5, "upper_mark_eV": -3.4}, "Sn 5p": {"electrons_per_atom": 4.5, "centre_eV": -2.13, "lower_mark_eV": -4.0, "upper_mark_eV": -0.6}}, "states_at_the_fermi_level_per_eV_per_atom": 0.37, "mean_states_per_eV_per_atom_in_ranges_from_the_fermi_level": {"−1.5 to 0 eV": 0.41, "−0.3 to 0 eV": 0.37, "0 to 0.3 eV": 0.34, "0 to 1.5 eV": 0.28}, "shares_at_the_fermi_level_percent": {"Sn 5p": 28, "Sn 5s": 1, "Au 5d": 1, "the rest": 69}, "states_at_the_fermi_level_per_eV_per_atom_of_its_element": {"Au 5d": 0.023, "Sn 5s": 0.032, "Sn 5p": 0.63}}, "ground_state": {"method": "r²SCAN", "program": "our DFT code", "energy_above_hull_meV_per_atom": 61, "magnetic_order": "none"}, "notes_on_the_results": {"notes": ["Within 1.5 eV of the Fermi level the density of states, per eV and atom and averaged over about 0.1 eV, is highest (0.49) at −0.70 eV. Within 1.5 eV of the Fermi level it is lowest (0.15) at the upper end of that range.", "The rest of the states lies in shells that aren't named, such as most elements' outer s, or in no orbital, as between the atoms. At the Fermi level it is so large that the named shells are a poor description. Most metals' empty p shells aren't projected on, so their neighbours' counts and shares take in part of that weight.", "The remaining notes are on the crystal's structure and ground state.", "Another structure of this formula, one from Alexandria in space group Pnma, lies 19 meV per atom below the crystal."]}, "run_times": {"this_property": ["Our DFT code, r²SCAN single point with density of states (6 atoms, 9×9×9 k-mesh, 17×17×17 k-mesh for the density of states): 32 s on 16 vCPUs (Intel Xeon)."]}}